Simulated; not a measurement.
{"formula": "Ag2ZnFeO4", "space_group": "P2/m", "property": "magnetic moments under pressure", "method": {"name": "r²SCAN+U (U = 2.5 eV on Fe), from cells of slightly less and more volume with the shape and atoms relaxed, at 0 K", "program": "dft", "known_error": "In our tests of r²SCAN on three strongly magnetic metals, the net moment's fall with pressure was within 12% of the measured one in two of them, but three times too small in YFe₂, and in 29 crystals whose d ln m/d ln V was 1 or more, another meta-GGA found no magnetic order in half, and typically differed by a factor of two in the rest."}, "notes": ["The remaining notes are on the crystal's structure and ground state.", "r²SCAN+U can choose the wrong magnetic order, or give one to a crystal that really has none."], "caution": "The crystal's structure or ground state is in some doubt; see the notes after the results.", "structure": {"cell": {"a": 5.25, "b": 3.038, "c": 6.436, "beta": 106.89}, "sites": [["Ag", "1a", 0, 0, 0], ["Ag", "1e", 0.5, 0.5, 0], ["Zn", "1f", 0, 0.5, 0.5], ["Fe", "1g", 0.5, 0, 0.5], ["O", "2m", 0.1283, 0, 0.334], ["O", "2n", 0.4047, 0.5, 0.6698]], "relaxed_in": "r²SCAN+U (U = 2.5 eV on Fe)", "starting_structure": "a calculated one, made by putting other elements into a structure from the Materials Project or the Crystallography Open Database and relaxing it with the learned potential PET-OMat"}, "values": {"log_moment_slope_with_log_volume": 0.18, "hydrostatic_bulk_modulus_GPa": 132}, "ground_state": {"method": "r²SCAN+U", "program": "dft", "energy_above_hull_meV_per_atom": 48, "magnetic_order": "ferromagnetic", "kind_of_order_is_decided_in_this_method": false}, "notes_on_the_results": {"notes": ["With 2% less and more volume (steps of 0.02 in ln V), and the shape and atoms relaxed, in the same magnetic order, the pressure changes by +2.76 and −2.54 GPa, which is a bulk modulus of 132 GPa. Each 1% of volume changes a by 0.44%, b by 0.44% and c by 0.11%, and the angles too.", "The integral of the spin density's size, which is 0.58 μB per atom, changes by −0.37% when squeezed and by +0.37% when stretched, so d ln m/d ln V is 0.18. The net moment changes by −0.007 and +0.008 μB per formula unit.", "The remaining notes are on the crystal's structure and ground state.", "The magnetic order is undecided, since the lowest states are too close to rank with confidence.", "The crystal comes out as a metal with its U, which suits insulators: a U favours moments, and an order of charges or orbitals that would open a gap can be missed."]}, "run_times": {"this_property": ["r²SCAN+U relaxation in a fixed cell, 9 runs (8 atoms, 880 k-points, spin-polarised): from 29 s (3 steps) to 57 s (5 steps) on 16 vCPUs, summing to 5.6 min."]}}